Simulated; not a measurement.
{"formula": "Tl2Ag2HfTe4", "space_group": "C2/m", "property": "relaxed structure and formation energy", "method": {"name": "r²SCAN+rVV10", "program": "our DFT code"}, "notes": ["A learned potential took the relaxation's first steps, and DFT finished it. No distortion of lower symmetry was looked for, except any that an order of spins or orbitals brings, so the crystal may be unstable against one.", "The values with spin–orbit coupling rest on a further run, with no atom moved. All the others leave it out. In our tests on six compounds, our DFT code and VASP differed by 0.01 eV per atom on average in the coupling's effect on the formation energy.", "The hull is built from a list of measured and predicted phases of these elements, in the same method. Most of those were relaxed by a learned potential and then loosely by DFT, which in a few left the potential's cell as it was.", "In our tests the cohesive energies of 22 transition metals missed by 0.4 eV per atom on average, and a compound carries its elements' errors in proportion.", "Without spin–orbit coupling, which lowers free atoms of Tl, Pb, Bi and Po, the cohesive energy is too high.", "A label such as Te1 counts that element's sites, in the structure's order.", "Our list of phases has no other structure of this formula, so none was compared.", "Its two gaps alone don't show whether spin–orbit coupling has inverted the bands.", "r²SCAN+rVV10 puts Cu's and Ag's filled d levels too high, so such a compound's gap is typically 0.6 to 1.1 eV too narrow, and can close."], "caution": "Some of these results are doubtful; see the notes after them.", "structure": {"cell": {"a": 16.043, "b": 4.25, "c": 8.263, "beta": 111.85}, "sites": [["Tl", "4i", 0.1368, 0, 0.5876], ["Ag", "4i", 0.3129, 0, 0.0213], ["Hf", "2a", 0, 0, 0], ["Te", "4i", 0.1932, 0, 0.2125], ["Te", "4i", 0.4927, 0, 0.2384]], "relaxed_in": "r²SCAN+rVV10", "before_relaxation": {"source": "a calculated one from the Alexandria database", "space_group": "C2/m", "cell": {"a": 16.138, "b": 4.294, "c": 8.415, "beta": 111.31}, "sites": [["Tl", "4i", 0.1381, 0, 0.5924], ["Ag", "4i", 0.3154, 0, 0.0226], ["Hf", "2a", 0, 0, 0], ["Te", "4i", 0.192, 0, 0.2084], ["Te", "4i", 0.4942, 0, 0.2366]]}}, "values": {"formation_energy_eV_per_atom": -0.477, "energy_above_hull_meV_per_atom": 21, "cohesive_energy_eV_per_atom": 3.56, "band_gap_eV": 0.3, "gap_is_direct": true, "least_direct_gap_eV": 0.3, "density_g_per_cm3": 8.34, "volume_Å3_per_atom": 29.05, "magnetic_order": "none", "formation_energy_with_spin_orbit_eV_per_atom": -0.443, "band_gap_with_spin_orbit_eV": 0.22, "least_direct_gap_with_spin_orbit_eV": 0.22, "dimensions_of_bonding": 3, "is_polar": false, "nearest_neighbours_Å": {"Ag–Te": 2.77, "Hf–Te": 2.93, "Tl–Te": 3.37}, "neighbours": {"Tl": "7 Te at 3.37 to 3.64 Å and 3 Ag (1 at 3.65 and 2 at 3.70 Å)", "Ag": "4 Te (1 at 2.77, 2 at 2.85 and 1 at 2.91 Å), 2 Ag at 2.86 Å and 3 Tl (1 at 3.65 and 2 at 3.70 Å) [AgTe₄ tetrahedron, angles 96 to 120°]", "Hf": "6 Te (4 at 2.93 and 2 at 2.94 Å) [HfTe₆ octahedron, angles 84 to 96°]", "Te1": "3 Ag (2 at 2.85 and 1 at 2.91 Å), 1 Hf at 2.94 Å and 3 Tl (2 at 3.37 and 1 at 3.54 Å)", "Te2": "1 Ag at 2.77 Å, 2 Hf at 2.93 Å and 4 Tl (2 at 3.62 and 2 at 3.64 Å)"}, "shortest_distances_of_other_pairs_Å": {"Ag–Hf": 3.73}, "lowest_mixture_of_other_formulas": [{"formula": "TlAgHfTe3", "space_group": "Pnma", "share_of_atoms": 0.667, "formation_energy_eV_per_atom": -0.626, "structure_is_from": "OQMD"}, {"formula": "TlAgTe", "space_group": "Pnma", "share_of_atoms": 0.333, "formation_energy_eV_per_atom": -0.243, "structure_is_from": "the Materials Project"}], "energy_above_that_mixture_meV_per_atom": 21}, "notes_on_the_results": {"notes": ["With a gap as narrow as this crystal's, r²SCAN+rVV10 can put the wrong valley lowest, as it does in Ge.", "Through its 7 Te, Tl shares faces with 3 Tl and 1 Hf, edges with 4 Tl, 3 Ag and 1 Hf, and corners with 7 Ag and 6 Hf. Through its 4 Te, Ag shares edges with 3 Tl, 2 Ag and 2 Hf, and corners with 7 Tl, 2 Ag (Ag–Te–Ag 96°) and 1 Hf. Through its 6 Te, Hf shares faces with 2 Tl, edges with 2 Tl, 4 Ag and 2 Hf, and corners with 12 Tl and 2 Ag.", "The formation energy is relative to hcp Tl, fcc Ag, hcp Hf and trigonal Te.", "No moments survive from a start with parallel spins.", "The band gap is direct, at Γ."], "on_the_method": {"known_error": "On compounds with a large volume per atom in our tests, it missed measured formation enthalpies by 0.06 eV per atom and volumes by 1.7% on average. Its competing phases and elements may have used any of our builds. Put on one zero, their energies agreed within 0.13 meV per atom in nine of ten, but about one magnetic run in fifty ended in another state."}}, "run_times": {"relaxation_and_ground_state": ["The learned potential PET-MAD, first guess at the structure, which DFT may not use (9 atoms): 9 s on 4 vCPUs (AMD EPYC).", "Our DFT code, r²SCAN+rVV10 single point, 4 runs (9 atoms): from 10 s (48 k-points, light settings) to 16 s (36 k-points, spin-polarised) on 4 vCPUs (Intel Xeon), summing to 52 s.", "Our DFT code, r²SCAN+rVV10 single point (9 atoms, 192 k-points): 9 s on 16 vCPUs (Intel Xeon).", "Our DFT code, r²SCAN+rVV10 relaxation, 2 runs (9 atoms): 8 s (160 k-points, 2 steps) and 20 s (80 k-points, 8 steps) on 16 vCPUs (Intel Xeon).", "Our DFT code, r²SCAN+rVV10 single point with band energies (9 atoms, 96 k-points, bands at 138 k-points): 21 s on 16 vCPUs (Intel Xeon).", "Our DFT code, r²SCAN+rVV10 single point with band energies (9 atoms, 96 k-points, bands at 26 k-points): 15 s on 4 vCPUs (Intel Xeon).", "Our DFT code, r²SCAN+rVV10+SOC single point with band energies, 2 runs (9 atoms, 48 k-points): 18 s (bands at 9 k-points) and 18 s (with a search for the band edges over many further k-points) on 16 vCPUs (Intel Xeon).", "Together these used 30 vCPU-minutes."]}}